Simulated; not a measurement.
{"formula": "Ba2Ag2CuZnF14", "space_group": "C2/c", "property": "relaxed structure and formation energy", "method": {"name": "r²SCAN", "program": "dft", "known_error": "On oxides and halides in our tests, it missed measured formation enthalpies by 0.07 eV per atom and volumes by 1% on average. Its competing phases and elements may have used any of our builds. Put on one zero, their energies agreed within 0.13 meV per atom in nine of ten, but about one magnetic run in fifty ended in another state."}, "notes": ["DFT took every step of the relaxation. No distortion of lower symmetry was looked for, except any that an order of spins or orbitals brings, so the crystal may be unstable against one.", "The hull is built from a list of measured and predicted phases of these elements, in the same method. Most of those were relaxed by a learned potential and then loosely by DFT, which in a few left the potential's cell as it was.", "In our tests the cohesive energies of 22 transition metals missed by 0.4 eV per atom on average, and a compound carries its elements' errors in proportion.", "A label such as F1 counts that element's sites, in the structure's order.", "Our list of phases has no other structure of this formula, so none was compared.", "The relaxed crystal is itself among the listed phases, one from the Materials Project.", "Its gap is called direct or indirect in the zone of the magnetic cell, which is twice as large as the crystal's primitive cell and folds its bands.", "r²SCAN can choose the wrong magnetic order, or give one to a crystal that really has none."], "caution": "Some of these results are doubtful; see the notes after them.", "values": {"formation_energy_eV_per_atom": -2.409, "energy_above_hull_meV_per_atom": 57, "cohesive_energy_eV_per_atom": 3.78, "band_gap_eV": 0.16, "gap_is_direct": true, "least_direct_gap_eV": 0.16, "density_g_per_cm3": 5.41, "volume_Å3_per_atom": 13.59, "magnetic_order": "antiferromagnetic", "kind_of_order_is_decided_in_this_method": true, "net_moment_μB_per_formula_unit": 0.0, "dimensions_of_bonding": 3, "is_polar": false, "nearest_neighbours_Å": {"Cu–F": 1.89, "Zn–F": 1.98, "Ag–F": 2.06, "Ba–F": 2.65}, "neighbours": {"Ag": "6 F at 2.06 to 2.18 Å [AgF₆ octahedron, angles 82 to 105°]", "Ba": "11 F at 2.65 to 3.24 Å [1 more F at 3.38 Å]", "Cu": "6 F (4 at 1.89 and 2 at 1.99 Å) [CuF₆ octahedron, angles 85 to 95°]", "Zn": "6 F (2 at 1.98, 2 at 2.06 and 2 at 2.23 Å)", "F1 and F4": "1 Zn at 1.98 to 2.06 Å, 1 Ag at 2.08 to 2.18 Å (Zn–F–Ag 112 to 125°) and 1 Ba at 2.68 to 2.92 Å", "F2": "1 Cu at 1.89 Å, 1 Zn at 2.23 Å (Cu–F–Zn 132°) and 1 Ba at 2.71 Å", "F3": "1 Cu at 1.89 Å, 1 Ag at 2.14 Å (Cu–F–Ag 121°) and 1 Ba at 2.82 Å", "F5": "1 Cu at 1.99 Å, 1 Ag at 2.18 Å (Cu–F–Ag 123°) and 2 Ba at 2.96 and 2.97 Å", "F6": "1 Ag at 2.08 Å and 2 Ba at 2.65 and 2.73 Å", "F7": "1 Ag at 2.06 Å and 3 Ba (1 at 2.74, 1 at 2.88 and 1 at 3.24 Å)"}, "shortest_distances_of_other_pairs_Å": {"Ag–Zn": 3.43, "Ag–Cu": 3.52, "Ag–Ba": 3.62, "Cu–Zn": 3.76, "Ba–Cu": 3.91}, "lowest_mixture_of_other_formulas": [{"formula": "Ba3Cu2F12", "space_group": "Pnnm", "share_of_atoms": 0.425, "formation_energy_eV_per_atom": -3.083, "structure_is_by_analogy": true}, {"formula": "BaAg2F8", "space_group": "I-4", "share_of_atoms": 0.275, "formation_energy_eV_per_atom": -2.065, "structure_is_by_analogy": true}, {"formula": "AgF2", "space_group": "Pbca", "share_of_atoms": 0.15, "formation_energy_eV_per_atom": -1.328, "structure_is_from": "the Materials Project"}, {"formula": "ZnF2", "space_group": "P4_2/mnm", "share_of_atoms": 0.15, "formation_energy_eV_per_atom": -2.591, "structure_is_from": "the Materials Project"}], "energy_above_that_mixture_meV_per_atom": 57}, "structure": {"cell": {"a": 13.837, "b": 5.232, "c": 15.014, "beta": 89.96}, "sites": [["Ag", "8f", 0.1125, 0.4803, 0.373], ["Ba", "8f", 0.1894, 0.4314, 0.1208], ["Cu", "4a", 0, 0, 0], ["Zn", "4e", 0, 0.945, 0.25], ["F", "8f", 0.019, 0.3685, 0.6692], ["F", "8f", 0.0411, 0.0931, 0.1156], ["F", "8f", 0.0725, 0.3066, 0.497], ["F", "8f", 0.1121, 0.1678, 0.2769], ["F", "8f", 0.1181, 0.1804, 0.9569], ["F", "8f", 0.1797, 0.3115, 0.7727], ["F", "8f", 0.2494, 0.0829, 0.5804]], "relaxed_in": "r²SCAN", "before_relaxation": {"source": "a calculated one from the Materials Project", "space_group": "C2/c", "cell": {"a": 14.398, "b": 5.41, "c": 15.458, "beta": 91.7}, "sites": [["Ag", "8f", 0.1172, 0.4721, 0.3726], ["Ba", "8f", 0.1866, 0.4132, 0.1257], ["Cu", "4a", 0, 0, 0], ["Zn", "4e", 0, 0.925, 0.25], ["F", "8f", 0.0141, 0.3764, 0.6653], ["F", "8f", 0.0445, 0.0757, 0.1125], ["F", "8f", 0.0752, 0.2828, 0.4908], ["F", "8f", 0.1043, 0.1693, 0.2781], ["F", "8f", 0.1425, 0.2236, 0.9596], ["F", "8f", 0.1753, 0.3039, 0.771], ["F", "8f", 0.2448, 0.1183, 0.5953]]}}, "notes_on_the_results": {"notes": ["The crystal's relaxation moved far from the starting structure.", "Through its 6 F, Ag shares faces with 2 Ba, an edge with 1 Ba, and corners with 2 Ba, 2 Cu and 2 Zn. Through its 11 F, Ba shares faces with 2 Ag and 1 Ba, edges with 1 Ag, 1 Ba, 1 Cu and 1 Zn, and corners with 2 Ag, 4 Ba, 2 Cu and 1 Zn. Through its 6 F, Cu shares edges with 2 Ba, and corners with 4 Ag, 4 Ba and 2 Zn. Through its 6 F, Zn shares edges with 2 Ba, and corners with 4 Ag, 2 Ba and 2 Cu.", "Started from a learned potential's guess instead, DFT ends with 20 of the 40 atoms over 0.15 Å from the places that are given, by up to 0.35 Å for F, in a cell that is strained by up to 5%, and with other spins. That is 1340 meV higher for all 40 atoms together, or 33 meV per atom.", "The formation energy is relative to fcc Ag, bcc Ba, fcc Cu, hcp Zn and F₂ molecules.", "Without a U, the gap in r²SCAN of a compound with moments on an open d shell can be several times too narrow."]}, "run_times": {"relaxation_and_ground_state": ["The learned potential PET-MAD, first guess at the structure, which DFT may not use (40 atoms): 16 s on 4 vCPUs (Intel Xeon).", "r²SCAN single point, 60 runs: from 14 s (40 atoms, 24 k-points, spin-polarised) to 13 min (80 atoms, 90 k-points, spin-polarised) on 16 vCPUs, summing to 1.7 h.", "r²SCAN relaxation, 10 runs (spin-polarised): from 16 s (40 atoms, 30 k-points, 2 steps) to 5.5 min (80 atoms, 24 k-points, 9 steps) on 16 vCPUs, summing to 20 min.", "r²SCAN single point with band energies, 2 runs (80 atoms, 96 k-points, spin-polarised): 6.5 min (bands at 109 k-points) and 6.8 min (bands at 7 k-points) on 16 vCPUs.", "Together these used 35 vCPU-hours."]}}